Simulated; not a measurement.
{"formula": "Ca3Fe4P4", "space_group": "I-43m", "property": "magnetic ordering temperature, exchange couplings and magnons", "method": {"name": "r²SCAN linear response, with a classical Monte Carlo", "program": "The DFT code and UppASD 6.0.2"}, "notes": ["The spins are turned slightly, with all the electrons free to relax, and the energy is mapped on E = −Σ J e·e over pairs of unit vectors, so a positive J favours parallel spins.", "The magnons are from linear spin-wave theory without anisotropy.", "The Curie–Weiss temperature is much rougher than an ordering temperature, and can have the wrong sign where couplings compete.", "A coupling's neighbours are the number of such pairs that an atom of its first site has, on average.", "With the same couplings, quantum spins S would have mean-field and Curie–Weiss temperatures (S + 1)/S times as large as these classical ones.", "The remaining notes are on the crystal's structure and ground state.", "r²SCAN puts the magnetic metals Cr, Fe and Co too low in energy beside many of their compounds, so one that has been made can seem unstable, most of all where that element is among its competing phases.", "r²SCAN's large moments can open a gap in a chalcogenide or pnictide of Fe, Co or Ni that is really a metal, as FeSe is, though a real gap may also be over twice as wide.", "r²SCAN can choose the wrong magnetic order, or give one to a crystal that really has none."], "structure": {"cell": {"a": 7.148}, "sites": [["Ca", "6b", 0, 0.5, 0.5], ["Fe", "8c", 0.1328, 0.1328, 0.1328], ["P", "8c", 0.3132, 0.3132, 0.3132]], "relaxed_in": "r²SCAN", "starting_structure": "a calculated one from the Alexandria database"}, "values": {"neel_temperature_K": 1220, "mean_field_temperature_K": 1630, "curie_weiss_temperature_K": -769, "model_keeps_the_order": true, "magnon_bandwidth_meV": 417, "fastest_magnon_speed_km_per_s": 100, "mean_spins_with_what_they_induce_μB": {"Fe": 2.31}, "chief_couplings": [{"pair": "Fe–Fe", "distance_Å": 2.69, "neighbours": 3, "spins": "parallel", "J_meV": 39.8}, {"pair": "Fe–Fe", "distance_Å": 4.29, "neighbours": 6, "spins": "opposed", "J_meV": -49.9}, {"pair": "Fe–Fe", "distance_Å": 5.58, "neighbours": 6, "spins": "parallel", "J_meV": -4.9}, {"pair": "Fe–Fe", "distance_Å": 6.19, "neighbours": 2, "spins": "opposed", "J_meV": -6.3}, {"pair": "Fe–Fe", "distance_Å": 6.19, "neighbours": 6, "spins": "opposed", "J_meV": -1.4}, {"pair": "Fe–Fe", "distance_Å": 6.75, "neighbours": 12, "spins": "opposed", "J_meV": 0.7}, {"pair": "Fe–Fe", "distance_Å": 7.42, "neighbours": 3, "spins": "parallel", "J_meV": 9.3}]}, "ground_state": {"method": "r²SCAN", "program": "dft", "energy_above_hull_meV_per_atom": 56, "magnetic_order": "antiferromagnetic"}, "notes_on_the_results": {"notes": ["In this calculation it is an insulator.", "All of one atom's couplings add up to: Fe +421 meV. In such a sum each counts as positive where it favours this order. The model fades them out between 7 and 14 Å, and each sum is of the faded ones, though the chief couplings are given whole. In the model, parallel spins lie 310 meV per spin above this order, with the structure held.", "In the model this order is stable against every small turn, so no spiral, canting or other order lies lower.", "The response is on a k-mesh of 125 points, with a smearing of 0.05 eV.", "For Cr, Mn, Fe and Ni, r²SCAN's couplings are usually too strong (judging by Alaei et al., arXiv:2504.15764). Classical spins order too low, which partly hides that in the temperature."]}, "run_times": {"this_property": ["r²SCAN single point (22 atoms, 54 k-points, spin-polarised, light settings): 18 s on 4 vCPUs (AMD EPYC).", "r²SCAN single point with exchange couplings (22 atoms, 5×5×5 k-mesh, spin-polarised): 3.4 min on 16 vCPUs (Intel Xeon).", "UppASD, classical Heisenberg Monte Carlo temperature scan with the model's ground state and spin waves (8 spins and 988 couplings per cell, supercells of some thousands of spins): 2.5 min on 2 vCPUs (AMD EPYC).", "Together these used 60 vCPU-minutes."]}}